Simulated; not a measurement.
{"formula": "La2Ru4IrB4", "space_group": "Fmmm", "property": "Mössbauer parameters", "of": {"nucleus": "99Ru"}, "method": {"name": "r²SCAN", "program": "dft", "known_error": "In our tests its isomer shifts missed 11 measured ones by 0.06 mm/s on average, of a range of 1.9."}, "notes": ["The parameters are for atoms at rest. Velocities are for the γ ray of 89.4 keV. The coupling is eQVzz, for the excited level's tabulated quadrupole moment Q of +231 mb (Stone, IAEA, INDC(NDS)-0833, 2021). A site's number counts its element's sites in the structure's order.", "The isomer shift is against Ru metal, from the density at the nucleus by a straight line that is fitted to the measured shifts of 11 sites. Four of those are complex ions, which we calculated in salts of our own choice. We haven't compared this nucleus's calculated couplings with measured ones.", "Spin–orbit coupling is left out, which can move the gradients at and beside Ir. In our tests it moved some heavy elements' by next to nothing, and Bi's in Bi₂Se₃ by over half."], "values": {"sites": {"Ru1": {"isomer_shift_mm_per_s": -0.24, "quadrupole_coupling_mm_per_s": 0.55, "Vzz_1e21_V_per_m2": 7.16, "asymmetry": 0.04, "Vzz_axis": "at 85° to its shortest bond (to B)"}, "Ru2": {"isomer_shift_mm_per_s": -0.04, "quadrupole_coupling_mm_per_s": 1.15, "Vzz_1e21_V_per_m2": 14.8, "asymmetry": 0.34, "Vzz_axis": "along b"}}, "mean_isomer_shift_mm_per_s": -0.14}, "structure": {"cell": {"a": 5.595, "b": 9.771, "c": 11.56}, "sites": [["La", "8i", 0, 0, 0.3596], ["Ru", "8e", 0.25, 0.25, 0], ["Ru", "8f", 0.25, 0.25, 0.25], ["Ir", "4a", 0, 0, 0], ["B", "16m", 0, 0.1696, 0.1289]], "relaxed_in": "r²SCAN", "starting_structure": "a calculated one from the Open Quantum Materials Database"}, "ground_state": {"method": "r²SCAN", "program": "dft", "energy_above_hull_meV_per_atom": 17, "magnetic_order": "none"}, "notes_on_the_results": {"notes": ["By Löwdin's projections, Ru1's d orbitals hold 7.25 electrons, and dxy + dx²−y² − (dxz + dyz)/2 − dz² is −0.34, with z along the axis of Vzz; Ru2's d orbitals hold 7.29 electrons, and dxy + dx²−y² − (dxz + dyz)/2 − dz² is −0.35, with z along the axis of Vzz. These counts move charge from anions to cations, so they compare only between sites with like neighbours, and to about 0.03 electron. A positive imbalance makes Vzz more positive, but uneven p orbitals, which aren't counted, often outweigh it."]}, "run_times": {"this_property": ["r²SCAN single point with electric field gradients, 2 runs (11 atoms): 11 s (640 k-points) and 17 s (1,372 k-points) on 16 vCPUs (AMD EPYC).", "r²SCAN single point (11 atoms, 640 k-points): 14 s on 16 vCPUs (AMD EPYC).", "Together these used 11 vCPU-minutes."]}}